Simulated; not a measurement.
{"formula": "V4O5F7", "space_group": "P1", "property": "altermagnetism and spin splitting", "method": {"name": "r²SCAN+U (U = 1 eV on V)", "program": "dft", "known_error": "Its classing of a given order agreed with a second analysis for all 137 antiferromagnets in our tests, so it is as sure as the calculated order and structure."}, "notes": ["The remaining notes are on the crystal's structure and ground state.", "In our tests on five chlorides and bromides, the gap in r²SCAN with a U was up to 1.5 eV too narrow. We have tested no fluoride, whose gap may be several eV too narrow.", "r²SCAN+U can choose the wrong magnetic order, or give one to a crystal that really has none.", "A U can give moments to a compound with one d electron that really has none, as it does the metal SrVO₃, and VO₂, whose ions really pair.", "With a U, an order of the d orbitals can distort a crystal far more than it really does."], "structure": {"cell": {"a": 5.102, "b": 5.274, "c": 8.933, "alpha": 73.2, "beta": 89.78, "gamma": 61.09}, "sites": [["V", "1a", 0, 0, 0], ["V", "1a", 0.204, 0.5708, 0.7537], ["V", "1a", 0.5059, 0.0668, 0.5], ["V", "1a", 0.7807, 0.517, 0.2591], ["O", "1a", 0.1322, 0.2866, 0.3465], ["O", "1a", 0.1992, 0.8127, 0.8826], ["O", "1a", 0.6217, 0.305, 0.4122], ["O", "1a", 0.8424, 0.7998, 0.0863], ["O", "1a", 0.8478, 0.7924, 0.669], ["F", "1a", 0.1613, 0.3016, 0.9323], ["F", "1a", 0.2923, 0.2707, 0.6459], ["F", "1a", 0.3179, 0.8212, 0.1682], ["F", "1a", 0.3545, 0.7752, 0.592], ["F", "1a", 0.6672, 0.3007, 0.8419], ["F", "1a", 0.6973, 0.7981, 0.3768], ["F", "1a", 0.7661, 0.3118, 0.1206]], "relaxed_in": "r²SCAN+U (U = 1 eV on V)", "starting_structure": "a calculated one from the Alexandria database"}, "values": {"is_altermagnet": false, "largest_spin_moment_within_a_sphere_μB": 0.78}, "ground_state": {"method": "r²SCAN+U", "program": "dft", "energy_above_hull_meV_per_atom": 5, "magnetic_order": "antiferromagnetic"}, "notes_on_the_results": {"notes": ["In the calculated order, spins are parallel out to 3.54 Å, and opposed in all of the V2–V3 pairs at 3.75 Å and in all of the V3–V4 pairs at 3.83 Å. An element's sites are numbered as they come in the structure. The real crystal's pattern can be another.", "It isn't an altermagnet, since a translation takes one spin's atoms to the other's, which makes the two spins' bands the same at every k-point. None of the orders that were searched is one.", "The remaining notes are on the crystal's structure and ground state.", "The crystal's relaxation began in space group C2 with 16 atoms in the primitive cell, and didn't keep that symmetry."]}}